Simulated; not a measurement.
{"formula": "Zn2SnSe4", "space_group": "I-4", "property": "lattice thermal conductivity", "of": {"temperature_K": 300}, "method": {"name": "the phonons' Boltzmann equation with three-phonon, four-phonon and isotope scattering, and wave-like tunnelling between branches, on forces from r²SCAN+rVV10", "program": "The DFT code, phono3py 4.13 and FourPhonon 1.3, with our own scripts for the force constants", "known_error": "In our test of r²SCAN near 300 K on 44 crystals that are bonded in three dimensions, it lay typically 13% above single crystals' measured values and 50% above polycrystals', and one in ten was off by a factor of 2."}, "notes": ["The crystal is taken as perfectly ordered, and any mixing of its elements on one kind of site, as in a solid solution, would usually lower the conductivity, and greatly if their masses differ widely.", "The conductivity is a mean over directions, for the perfect lattice as it is at 0 K, whether or not that survives to this temperature.", "The force constants were fitted to the forces in 206 randomly displaced supercells, with Born charges found by perturbation theory with r²SCAN.", "The strongest bonds set the cubic forces' share, which says little of a loosely held atom.", "The carriers' medians are weighted by the heat that each mode carries, and that of the free path needn't be the product of the other two. These medians follow whichever modes still carry the heat, so more scattering can raise them.", "Branches are counted from the lowest at each wavevector.", "The phonons' mesh has 1,210 wavevectors, and a listed mode's share of the heat is that of all its equivalent wavevectors together. The modes nearest Γ also stand for the longer waves that the mesh misses, so their shares, and those of the lowest frequencies, depend on the mesh.", "Tunnelling between branches is in the conductivity, and is left out of the shares of the heat and of the medians.", "The grains' walls are taken to scatter every phonon. The values by axis within one grain include tunnelling.", "An element's sites are numbered in the order in which the structure lists them.", "Wavevectors q are in the reciprocal axes of the conventional cell.", "The values leave out spin–orbit coupling.", "The remaining notes are on the crystal's structure and ground state.", "The gap in r²SCAN+rVV10 is typically 20 to 30% too narrow, by our tests.", "With spin–orbit coupling a gap in r²SCAN+rVV10 is usually too narrow, so it needn't be nearer the real one than the gap without."], "structure": {"cell": {"a": 5.586, "c": 11.244}, "sites": [["Zn", "2a", 0, 0, 0], ["Zn", "2c", 0, 0.5, 0.25], ["Sn", "2b", 0, 0, 0.5], ["Se", "8g", 0.2277, 0.2586, 0.8634]], "relaxed_in": "r²SCAN+rVV10", "starting_structure": "a calculated one from the Alexandria database"}, "values": {"conductivity_W_per_m_K": 6.2, "conductivity_by_axis_W_per_m_K": {"a": 6.4, "b": 6.4, "c": 5.9}, "isotopically_pure_conductivity_W_per_m_K": 6.4, "conductivity_in_100_nm_grains_W_per_m_K": 3.5, "conductivity_by_axis_within_one_100_nm_grain_W_per_m_K": {"a": 3.7, "b": 3.7, "c": 3.1}, "frequency_below_which_heat_is_carried_in_100_nm_grains_cm-1": {"50%": 47, "90%": 82}, "percent_of_heat_by_the_lowest_three_branches_in_100_nm_grains": 76, "lattice_thermal_diffusivity_mm2_per_s": 4.0, "isochoric_heat_capacity_MJ_per_m3_K": 1.57, "heat_carriers": {"median_free_path_nm": 71, "median_speed_km_per_s": 1.9, "median_lifetime_ps": 35, "percent_of_heat_capacity_that_carries_half_the_heat": 1.5}, "frequency_below_which_heat_is_carried_cm-1": {"50%": 39, "90%": 72}, "percent_of_heat_by_frequency_cm-1": {"0 to 20": 16, "20 to 30": 17, "30 to 40": 19, "40 to 50": 18, "50 to 60": 13, "60 to 70": 5, "70 to 80": 5, "80 to 90": 3, "over 90": 4}, "percent_of_heat_by_branch": {"1": 31, "2": 28, "3": 27, "4": 3, "5": 2, "6": 4, "7 to 21": 5}, "modes_that_carry_the_most_heat": [{"branch": 3, "at": "q = (1/11, 0, 0)", "equivalent_wavevectors": 4, "frequency_cm-1": 19, "speed_km_per_s": 3.4, "lifetime_ps": 140, "percent_of_heat": 3.7}, {"branch": 3, "at": "q = (1/11, 0, 1/5)", "equivalent_wavevectors": 8, "frequency_cm-1": 30, "speed_km_per_s": 3.5, "lifetime_ps": 61, "percent_of_heat": 3.1}, {"branch": 3, "at": "q = (0, 0, 1/5)", "equivalent_wavevectors": 2, "frequency_cm-1": 20, "speed_km_per_s": 3.4, "lifetime_ps": 170, "percent_of_heat": 2.5}, {"branch": 1, "at": "q = (1/11, 0, 0)", "equivalent_wavevectors": 4, "frequency_cm-1": 13, "speed_km_per_s": 2.4, "lifetime_ps": 170, "percent_of_heat": 2.3}, {"branch": 1, "at": "q = (1/11, 0, 1/5)", "equivalent_wavevectors": 8, "frequency_cm-1": 13, "speed_km_per_s": 1.6, "lifetime_ps": 200, "percent_of_heat": 2.1}, {"branch": 2, "at": "q = (1/11, 0, 0)", "equivalent_wavevectors": 4, "frequency_cm-1": 14, "speed_km_per_s": 2.4, "lifetime_ps": 140, "percent_of_heat": 1.9}, {"branch": 3, "at": "q = (1/11, 1/11, 1/5)", "equivalent_wavevectors": 8, "frequency_cm-1": 39, "speed_km_per_s": 3.7, "lifetime_ps": 38, "percent_of_heat": 1.9}, {"branch": 3, "at": "q = (1/11, 1/11, 0)", "equivalent_wavevectors": 4, "frequency_cm-1": 30, "speed_km_per_s": 3.7, "lifetime_ps": 62, "percent_of_heat": 1.6}], "heat_capacity_weighted_anharmonic_linewidth_percent_of_frequency": 0.92, "cubic_forces_at_classical_thermal_displacements_percent_of_harmonic": 19, "four_phonon_percent_of_heat_carrying_phonons_scattering": 9, "tunnelling_percent_of_conductivity": 1}, "ground_state": {"method": "r²SCAN+rVV10", "program": "dft", "energy_above_hull_meV_per_atom": 27, "magnetic_order": "none"}, "notes_on_the_results": {"notes": ["The conductivity would be 11% higher without four-phonon scattering, and 1% lower in the relaxation-time approximation.", "Our own correction for the longest sound waves, which phono3py's mesh samples poorly, gives 11% of the conductivity.", "By the fitted force constants, the lowest optical mode at Γ is 71 cm⁻¹, moving the atoms mostly perpendicular to c, with 54% of its kinetic energy on Se, 34% on Zn (20% on Zn2 and 14% on Zn1) and 13% on Sn; and the lowest mode of the waves that double the cell, at q = (1/2, 1/2, 0), is 42 cm⁻¹, with 51% of its kinetic energy on Se, 33% on Zn (22% on Zn2 and 10% on Zn1) and 16% on Sn. A mode can be low because its atoms are heavy, so these shares needn't show which atom is held most loosely.", "A separate calculation of its harmonic spectrum, by frozen waves, found no imaginary mode at its own wavevectors."]}, "run_times": {"this_property": ["Drawing of randomly displaced supercells: 2 s on 4 vCPUs (AMD EPYC).", "r²SCAN+rVV10 single point, 146 runs: from 6 s (21 atoms, 18 k-points) to 51 s (35 atoms, 24 k-points) on 16 vCPUs, summing to 27 min.", "r²SCAN+rVV10 single point, 64 runs: from 13 s (21 atoms, 12 k-points) to 23 s (28 atoms, 9 k-points) on 4 vCPUs (Intel Xeon), summing to 20 min.", "r²SCAN DFPT permittivity and Born charges with their ground state (7 atoms, 128 k-points, further k-points of its own for the field's response): 29 s on 16 vCPUs (AMD EPYC).", "phono3py and FourPhonon, phonon Boltzmann transport with three-phonon scattering and randomly sampled four-phonon processes, after a fit of force constants to given forces (7 atoms, 1,210 three-phonon q-points): 3.9 min on 16 vCPUs (AMD EPYC).", "Together these used 9.6 vCPU-hours."]}}